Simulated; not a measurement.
{"material": "amorphous Ta₀.₇La₀.₃O₂.₂ on Si", "family": "amorphous insulators on silicon, germanium and other cubic channels", "design": {"channel": "Si", "host": "Ta", "guest": "La", "share": 0.3, "nitrogen": 0}, "what": "one cell of amorphous Ta₀.₇La₀.₃O₂.₂", "formula": "La9Ta21O66", "method": "Quenched from the melt with the learned potential PET-MAD, which also gave the vibrations, and relaxed with its cell in r²SCAN (our DFT code). The gap with vibrations is from one snapshot, so its difference from the gap at rest is noisy. A gap is at Γ. It passes over one filled level for every 20 anions, and up to as many empty ones that are spread over fewer than ten atoms. The optical permittivity is from r²SCAN in VASP.", "check_against_measurements": {"summary": "This method failed its check, against internal photoemission from one group on 12 channels and photoemission from seven groups on silicon. Between channels, a change in the insulator's conduction edge over the channel's valence edge was 0.68 eV off (root mean square), where 0.5 was allowed and predicting no change gives 0.70. A change of insulator was 0.69 eV off for electrons, against 0.64, and 0.87 for holes, against 0.92. Without silica, both were about twice as far off as predicting no change. Against internal photoemission, the conduction edges of insulators other than silica lay 0.5 eV too low on silicon, on average, and 0.5 eV too high on germanium. Barriers for holes were 0.7 eV too high on average, and Al₂O₃'s and HfO₂'s on silicon 0.9 to 2.3 eV too high. Nine of the alloy channels weren't compared, SiGe among them. The channel's gap, which the barrier for electrons subtracts, is unchecked, as are the density, the permittivity and the bonds.", "properties": {}}, "caveats": ["By our own rule, a cell is partly crystallised if its cations' strongest Bragg peak is over half a perfect crystal's. Glassy ones have 0.15 to 0.4 of it, and some lie between.", "The hybrid's gaps of these glasses can miss those of real films by about 2 eV either way. Silica's is 9.9 eV against a measured 8.9 (Afanas'ev and Stesmans, 2000)."], "quench_ps": 14.1, "partly_crystallised": false, "density_g_cm3": 6.96, "optical_permittivity_zz": 3.941, "gap_ev": {"r2scan": 4.179, "hse06": 5.279, "dielectric_dependent_pbe0": 6.083, "dielectric_dependent_pbe0_with_vibrations": 5.885}, "cations": {"La": {"anions_around": 7.444, "median_bond_angstrom": 2.512}, "Ta": {"anions_around": 5.857, "median_bond_angstrom": 1.987}}, "largest_force_left_ev_angstrom": 0.038, "structure_from_learned_potential": {"lattice_angstrom": [[11.511, 0.0, 0.0], [0.0, 11.511, 0.0], [0.0, 0.0, 11.511]], "sites_fractional": [["Ta", 0.4936, 0.6738, 0.0104], ["O", 0.9642, 0.1395, 0.624], ["Ta", 0.8891, 0.6815, 0.8379], ["O", 0.6326, 0.0957, 0.3935], ["O", 0.1158, 0.0238, 0.7498], ["O", 0.4375, 0.0029, 0.7411], ["Ta", 0.54, 0.8038, 0.2437], ["La", 0.7654, 0.5867, 0.1253], ["Ta", 0.9766, 0.9498, 0.6903], ["Ta", 0.1242, 0.3447, 0.4132], ["Ta", 0.2554, 0.6318, 0.4599], ["Ta", 0.4135, 0.8573, 0.6438], ["Ta", 0.6184, 0.266, 0.4651], ["O", 0.8491, 0.0251, 0.4013], ["O", 0.2503, 0.2733, 0.3658], ["O", 0.8851, 0.7362, 0.2355], ["O", 0.5935, 0.5415, 0.0229], ["O", 0.5334, 0.2961, 0.0192], ["La", 0.0642, 0.0762, 0.952], ["O", 0.3193, 0.8371, 0.7837], ["O", 0.7763, 0.7226, 0.7291], ["O", 0.4395, 0.9277, 0.238], ["O", 0.3804, 0.5828, 0.933], ["O", 0.2676, 0.7741, 0.5706], ["O", 0.897, 0.0468, 0.8354], ["O", 0.3819, 0.8125, 0.9966], ["Ta", 0.1464, 0.1797, 0.6675], ["O", 0.2149, 0.9806, 0.3282], ["O", 0.7818, 0.3756, 0.1004], ["Ta", 0.5759, 0.5769, 0.4386], ["O", 0.6043, 0.4278, 0.506], ["O", 0.3051, 0.2033, 0.6927], ["O", 0.3706, 0.9484, 0.5091], ["O", 0.0223, 0.6028, 0.7932], ["O", 0.1988, 0.5582, 0.587], ["Ta", 0.4943, 0.1433, 0.0542], ["O", 0.516, 0.9885, 0.9878], ["O", 0.2231, 0.4276, 0.1188], ["O", 0.396, 0.1464, 0.9038], ["O", 0.1975, 0.4555, 0.8512], ["Ta", 0.9099, 0.8429, 0.1218], ["O", 0.1651, 0.5153, 0.3599], ["O", 0.6549, 0.5672, 0.3032], ["O", 0.4287, 0.694, 0.1764], ["La", 0.3429, 0.3816, 0.9567], ["O", 0.147, 0.6669, 0.1418], ["O", 0.5784, 0.8547, 0.6372], ["La", 0.2485, 0.8433, 0.164], ["O", 0.9822, 0.8262, 0.7916], ["O", 0.5403, 0.7529, 0.3995], ["Ta", 0.8791, 0.1652, 0.4748], ["O", 0.4462, 0.6841, 0.6654], ["O", 0.8135, 0.969, 0.1321], ["O", 0.5168, 0.1964, 0.581], ["O", 0.0024, 0.2549, 0.0424], ["O", 0.1843, 0.0718, 0.5385], ["O", 0.2443, 0.9901, 0.9842], ["Ta", 0.1145, 0.5183, 0.1835], ["O", 0.9819, 0.4896, 0.0883], ["O", 0.8165, 0.9719, 0.645], ["O", 0.7824, 0.282, 0.4049], ["O", 0.371, 0.1555, 0.1511], ["Ta", 0.9125, 0.3098, 0.1626], ["O", 0.5121, 0.2782, 0.351], ["Ta", 0.7304, 0.0553, 0.2612], ["Ta", 0.7905, 0.1415, 0.7469], ["O", 0.044, 0.891, 0.5496], ["O", 0.8726, 0.7502, 0.9918], ["La", 0.6647, 0.3884, 0.8927], ["O", 0.1205, 0.3229, 0.5759], ["O", 0.6192, 0.5248, 0.7528], ["La", 0.7193, 0.8594, 0.4977], ["O", 0.6363, 0.1487, 0.7985], ["La", 0.3925, 0.1117, 0.352], ["La", 0.2384, 0.6325, 0.7726], ["O", 0.8354, 0.2829, 0.8097], ["O", 0.4806, 0.3334, 0.7934], ["Ta", 0.1997, 0.9168, 0.4743], ["O", 0.7499, 0.1915, 0.5913], ["O", 0.0982, 0.2329, 0.8167], ["O", 0.6806, 0.897, 0.2948], ["O", 0.6221, 0.1174, 0.1599], ["O", 0.0169, 0.2154, 0.4059], ["O", 0.0117, 0.3899, 0.2791], ["Ta", 0.4647, 0.184, 0.7398], ["O", 0.6298, 0.7532, 0.1101], ["O", 0.4045, 0.574, 0.4316], ["O", 0.8544, 0.1712, 0.2203], ["Ta", 0.607, 0.676, 0.7208], ["Ta", 0.3779, 0.9518, 0.9032], ["La", 0.0083, 0.4089, 0.8807], ["O", 0.0545, 0.9107, 0.1048], ["O", 0.1967, 0.7623, 0.3707], ["O", 0.8256, 0.5429, 0.9008], ["O", 0.5693, 0.7356, 0.8713], ["O", 0.6693, 0.6549, 0.5485]]}, "structure_after_r2scan": {"lattice_angstrom": [[11.419, 0.191, 0.418], [0.191, 11.538, -0.046], [0.418, -0.046, 11.075]], "sites_fractional": [["Ta", 0.4898, 0.6718, 0.0187], ["O", 0.956, 0.1386, 0.6119], ["Ta", 0.8983, 0.6857, 0.8479], ["O", 0.7033, 0.1071, 0.3977], ["O", 0.1063, 0.0271, 0.7489], ["O", 0.4415, 0.0038, 0.7176], ["Ta", 0.5353, 0.7981, 0.2623], ["La", 0.7589, 0.5907, 0.132], ["Ta", 0.9664, 0.9583, 0.7034], ["Ta", 0.1009, 0.3536, 0.4129], ["Ta", 0.2442, 0.63, 0.4656], ["Ta", 0.4402, 0.8462, 0.6084], ["Ta", 0.6266, 0.27, 0.4423], ["O", 0.8867, 0.9975, 0.3779], ["O", 0.2394, 0.2938, 0.3579], ["O", 0.8905, 0.737, 0.288], ["O", 0.5937, 0.5388, 0.0421], ["O", 0.5325, 0.2781, 0.0216], ["La", 0.0419, 0.0798, 0.9766], ["O", 0.3552, 0.8185, 0.7628], ["O", 0.803, 0.7184, 0.7146], ["O", 0.4419, 0.9283, 0.2452], ["O", 0.3929, 0.5632, 0.9436], ["O", 0.2745, 0.77, 0.5658], ["O", 0.8824, 0.0645, 0.838], ["O", 0.3752, 0.8011, 0.9816], ["Ta", 0.1376, 0.1818, 0.6658], ["O", 0.2147, 0.9825, 0.3279], ["O", 0.7881, 0.3781, 0.115], ["Ta", 0.5559, 0.5933, 0.4595], ["O", 0.5978, 0.4331, 0.4721], ["O", 0.2975, 0.2059, 0.6816], ["O", 0.364, 0.9549, 0.5042], ["O", 0.0371, 0.6099, 0.8084], ["O", 0.2018, 0.5567, 0.6055], ["Ta", 0.4959, 0.1249, 0.0519], ["O", 0.5121, 0.9732, 0.9719], ["O", 0.2154, 0.4689, 0.1389], ["O", 0.3978, 0.1407, 0.8995], ["O", 0.2001, 0.4467, 0.8708], ["Ta", 0.954, 0.8111, 0.1513], ["O", 0.1342, 0.5284, 0.3794], ["O", 0.6171, 0.6258, 0.3033], ["O", 0.4152, 0.7019, 0.1855], ["La", 0.331, 0.3658, 0.9834], ["O", 0.1038, 0.7038, 0.149], ["O", 0.6025, 0.8426, 0.6294], ["La", 0.2556, 0.8565, 0.1621], ["O", 0.9678, 0.8422, 0.8181], ["O", 0.4919, 0.7686, 0.4357], ["Ta", 0.873, 0.1451, 0.4542], ["O", 0.4808, 0.6586, 0.6313], ["O", 0.8303, 0.9236, 0.1302], ["O", 0.5202, 0.2019, 0.5638], ["O", 0.0182, 0.2693, 0.0736], ["O", 0.1763, 0.0766, 0.5308], ["O", 0.2367, 0.987, 0.9605], ["Ta", 0.0871, 0.5458, 0.1994], ["O", 0.9768, 0.5179, 0.0898], ["O", 0.8144, 0.9842, 0.6349], ["O", 0.7979, 0.2911, 0.3657], ["O", 0.3632, 0.144, 0.151], ["Ta", 0.8962, 0.3006, 0.1982], ["O", 0.5286, 0.2489, 0.3256], ["Ta", 0.7436, 0.0252, 0.2407], ["Ta", 0.7897, 0.1613, 0.7359], ["O", 0.0397, 0.8842, 0.5581], ["O", 0.8957, 0.7305, 0.0196], ["La", 0.6492, 0.3968, 0.8902], ["O", 0.0921, 0.3258, 0.5797], ["O", 0.6475, 0.5169, 0.727], ["La", 0.7893, 0.8321, 0.4866], ["O", 0.6296, 0.1621, 0.7857], ["La", 0.3657, 0.1232, 0.3671], ["La", 0.2602, 0.6186, 0.7889], ["O", 0.8274, 0.2975, 0.8109], ["O", 0.463, 0.3378, 0.7911], ["Ta", 0.1985, 0.9096, 0.4768], ["O", 0.7557, 0.2216, 0.5768], ["O", 0.083, 0.2308, 0.8252], ["O", 0.6728, 0.8862, 0.3174], ["O", 0.6232, 0.0805, 0.1523], ["O", 0.0082, 0.2176, 0.3782], ["O", 0.9906, 0.4154, 0.2888], ["Ta", 0.4581, 0.1883, 0.7318], ["O", 0.6191, 0.7588, 0.1069], ["O", 0.3896, 0.5638, 0.4224], ["O", 0.8563, 0.1421, 0.1859], ["Ta", 0.6367, 0.6722, 0.7101], ["Ta", 0.3809, 0.9458, 0.881], ["La", 0.0014, 0.4102, 0.8975], ["O", 0.0609, 0.9308, 0.1301], ["O", 0.1865, 0.7655, 0.3714], ["O", 0.8188, 0.5522, 0.9046], ["O", 0.5789, 0.7188, 0.8672], ["O", 0.6936, 0.6508, 0.5258]]}, "run_times": ["r²SCAN and HSE06 on the channel's crystal in our DFT code (8 atoms): 26 s on 16 vCPUs (Intel Xeon).", "melt, quench and vibrations of the glass with PET-MAD, 6 runs (96 atoms): 793 to 2,011 s each on 4 vCPUs (AMD EPYC, Intel Xeon).", "r²SCAN relaxation of the glass in our DFT code, 6 runs (96 atoms): 142 to 574 s each on 16 vCPUs (AMD EPYC, Intel Xeon).", "levels of the glass in our DFT code, once with HSE06 and twice with dielectric-dependent PBE0, 6 runs (96 atoms): 222 to 411 s each on 16 vCPUs (AMD EPYC, Intel Xeon).", "melt and quench of the insulator on the channel with PET-MAD, 10 runs (213 atoms): 1,100 to 1,289 s each on 16 vCPUs (AMD EPYC).", "r²SCAN relaxation of the stack in our DFT code, 10 runs (213 atoms): 117 to 407 s each on 16 vCPUs (AMD EPYC, Intel Xeon)."]}